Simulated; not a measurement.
{"material": "amorphous Zr₀.₇Zn₀.₃O₁.₂₄N₀.₃₁ on 4H-SiC", "family": "amorphous insulators on GaN and silicon carbide", "design": {"channel": "4H-SiC", "host": "Zr", "guest": "Zn", "share": 0.3, "nitrogen": 0.2}, "what": "one periodic stack of amorphous Zr₀.₇Zn₀.₃O₁.₂₄N₀.₃₁ and 4H-SiC(0001), with two interfaces", "formula": "Zn12Zr28C120H24N14O59Si120", "method": "Quenched from the melt with the learned potential PET-MAD, and partly relaxed in r²SCAN with the channel's inner planes held. The barriers use this stack's line-up, HSE06 edges for the channel, and dielectric-dependent PBE0 edges for the vibrating glass. The channel is two mirrored halves, whose backs are capped with hydrogen and face each other across a gap.", "check_against_measurements": {"summary": "Barriers for holes were compared with 18 photoemission values from three groups, mostly of simple oxides on GaN. A change of insulator within one group's values was 0.63 eV off, against 1.03 eV for predicting no change, but among the metal oxides alone it was hardly better than predicting no change. Barriers for electrons failed the same check (1.6 eV off, no better than no change), and oxynitrides, the interface's own dipole and the other properties are unchecked.", "properties": {"barrier for holes": {"bar": "missed, with an error in a change of 0.63 eV, where 0.5 was allowed and predicting no change gives 1.03", "least_change_taken_as_resolved": "0.65 eV"}}, "failed": {"barrier for electrons": "an error in a change of 1.63 eV, against a bar of 0.50 and 1.60 for predicting no change"}}, "known_limit": "Against 12 measured cases on GaN and SiC, ten of this method's conduction edges were within about 0.8 eV, as often high as low. MgO's was about 3 eV too low, and that of an oxide of Al and Ti 1.5 eV too high. So a change in the barrier for electrons between insulators was no better than predicting none.", "caveats": ["By our own rule, a cell is partly crystallised if its cations' strongest Bragg peak is over half a perfect crystal's. Glassy ones have 0.15 to 0.4 of it, and some lie between.", "The hybrid's gaps of these glasses can miss those of real films by about 2 eV either way. Silica's is 9.9 eV against a measured 8.9 (Afanas'ev and Stesmans, 2000), and MgO's barriers on GaN are 2.3 eV for holes and 0.1 for electrons, against a measured 1.2 and 2.8 (Supardan and colleagues, 2019)."], "quench_ps": 13.8, "partly_crystallised": false, "strongest_bragg_peak_of_the_cations": 0.24, "barriers_ev": {"electrons": 0.397, "holes": 0.616}, "r2scan_gap_at_one_k_point_ev": 0.941, "largest_force_left_ev_angstrom": 0.335, "structure_from_learned_potential": {"lattice_angstrom": [[9.228, 5.328, 0.0], [-9.228, 5.328, 0.0], [0.0, 0.0, 44.756]], "sites_fractional": [["Si", 0.9963, 0.5016, 0.61], ["Si", 0.1622, 0.8358, 0.6154], ["Si", 0.999, 0.9972, 0.6145], ["Si", 0.1669, 0.3373, 0.6132], ["Si", 0.3283, 0.6657, 0.6117], ["Si", 0.3335, 0.1704, 0.6107], ["Si", 0.4955, 0.4973, 0.6134], ["Si", 0.6564, 0.8257, 0.6124], ["Si", 0.4942, 0.9963, 0.6114], ["Si", 0.6608, 0.3307, 0.6119], ["Si", 0.8251, 0.6601, 0.6126], ["Si", 0.8304, 0.165, 0.6044], ["C", 0.1637, 0.6693, 0.5984], ["C", 0.3298, 0.9995, 0.5986], ["C", 0.1625, 0.1672, 0.5993], ["C", 0.3305, 0.5002, 0.5982], ["C", 0.4956, 0.8319, 0.5979], ["C", 0.4996, 0.3348, 0.5972], ["C", 0.6622, 0.6647, 0.5982], ["C", 0.8293, 0.996, 0.6001], ["C", 0.6626, 0.164, 0.598], ["C", 0.8278, 0.4962, 0.5977], ["C", 0.9948, 0.8303, 0.5995], ["C", 0.9985, 0.3328, 0.5981], ["Si", 0.1664, 0.6682, 0.5562], ["Si", 0.332, 0.9991, 0.5563], ["Si", 0.1661, 0.1668, 0.5565], ["Si", 0.3332, 0.4999, 0.5562], ["Si", 0.4987, 0.8324, 0.5558], ["Si", 0.5002, 0.3344, 0.5557], ["Si", 0.6656, 0.666, 0.5562], ["Si", 0.8329, 0.9984, 0.5558], ["Si", 0.6654, 0.1663, 0.555], ["Si", 0.832, 0.5, 0.5557], ["Si", 0.9996, 0.8328, 0.5569], ["Si", 0.0007, 0.3337, 0.5551], ["C", 0.1667, 0.5, 0.5421], ["C", 0.3333, 0.8333, 0.5421], ["C", 0.1667, 1.0, 0.5421], ["C", 0.3333, 0.3333, 0.5421], ["C", 0.5, 0.6667, 0.5421], ["C", 0.5, 0.1667, 0.5421], ["C", 0.6667, 0.5, 0.5421], ["C", 0.8333, 0.8333, 0.5421], ["C", 0.6667, 1.0, 0.5421], ["C", 0.8333, 0.3333, 0.5421], ["C", 0.0, 0.6667, 0.5421], ["C", 0.0, 0.1667, 0.5421], ["Si", 0.1667, 0.5, 0.4998], ["Si", 0.3333, 0.8333, 0.4998], ["Si", 0.1667, 1.0, 0.4998], ["Si", 0.3333, 0.3333, 0.4998], ["Si", 0.5, 0.6667, 0.4998], ["Si", 0.5, 0.1667, 0.4998], ["Si", 0.6667, 0.5, 0.4998], ["Si", 0.8333, 0.8333, 0.4998], ["Si", 0.6667, 1.0, 0.4998], ["Si", 0.8333, 0.3333, 0.4998], ["Si", 0.0, 0.6667, 0.4998], ["Si", 0.0, 0.1667, 0.4998], ["C", 0.1667, 0.6667, 0.4857], ["C", 0.3333, 0.0, 0.4857], ["C", 0.1667, 0.1667, 0.4857], ["C", 0.3333, 0.5, 0.4857], ["C", 0.5, 0.8333, 0.4857], ["C", 0.5, 0.3333, 0.4857], ["C", 0.6667, 0.6667, 0.4857], ["C", 0.8333, 0.0, 0.4857], ["C", 0.6667, 0.1667, 0.4857], ["C", 0.8333, 0.5, 0.4857], ["C", 0.0, 0.8333, 0.4857], ["C", 0.0, 0.3333, 0.4857], ["Si", 0.1667, 0.6667, 0.4435], ["Si", 0.3333, 0.0, 0.4435], ["Si", 0.1667, 0.1667, 0.4435], ["Si", 0.3333, 0.5, 0.4435], ["Si", 0.5, 0.8333, 0.4435], ["Si", 0.5, 0.3333, 0.4435], ["Si", 0.6667, 0.6667, 0.4435], ["Si", 0.8333, 0.0, 0.4435], ["Si", 0.6667, 0.1667, 0.4435], ["Si", 0.8333, 0.5, 0.4435], ["Si", 0.0, 0.8333, 0.4435], ["Si", 0.0, 0.3333, 0.4435], ["C", 1.0, 0.5, 0.4296], ["C", 0.1667, 0.8333, 0.4296], ["C", 0.0, 0.0, 0.4296], ["C", 0.1667, 0.3333, 0.4296], ["C", 0.3333, 0.6667, 0.4296], ["C", 0.3333, 0.1667, 0.4296], ["C", 0.5, 0.5, 0.4296], ["C", 0.6667, 0.8333, 0.4296], ["C", 0.5, 1.0, 0.4296], ["C", 0.6667, 0.3333, 0.4296], ["C", 0.8333, 0.6667, 0.4296], ["C", 0.8333, 0.1667, 0.4296], ["Si", 1.0, 0.5, 0.3873], ["Si", 0.1667, 0.8333, 0.3873], ["Si", 0.0, 0.0, 0.3873], ["Si", 0.1667, 0.3333, 0.3873], ["Si", 0.3333, 0.6667, 0.3873], ["Si", 0.3333, 0.1667, 0.3873], ["Si", 0.5, 0.5, 0.3873], ["Si", 0.6667, 0.8333, 0.3873], ["Si", 0.5, 1.0, 0.3873], ["Si", 0.6667, 0.3333, 0.3873], ["Si", 0.8333, 0.6667, 0.3873], ["Si", 0.8333, 0.1667, 0.3873], ["C", 0.1667, 0.6667, 0.3732], ["C", 0.3333, 0.0, 0.3732], ["C", 0.1667, 0.1667, 0.3732], ["C", 0.3333, 0.5, 0.3732], ["C", 0.5, 0.8333, 0.3732], ["C", 0.5, 0.3333, 0.3732], ["C", 0.6667, 0.6667, 0.3732], ["C", 0.8333, 0.0, 0.3732], ["C", 0.6667, 0.1667, 0.3732], ["C", 0.8333, 0.5, 0.3732], ["C", 0.0, 0.8333, 0.3732], ["C", 0.0, 0.3333, 0.3732], ["H", 0.1667, 0.6667, 0.3493], ["H", 0.3333, 0.0, 0.3493], ["H", 0.1667, 0.1667, 0.3493], ["H", 0.3333, 0.5, 0.3493], ["H", 0.5, 0.8333, 0.3493], ["H", 0.5, 0.3333, 0.3493], ["H", 0.6667, 0.6667, 0.3493], ["H", 0.8333, 0.0, 0.3493], ["H", 0.6667, 0.1667, 0.3493], ["H", 0.8333, 0.5, 0.3493], ["H", 0.0, 0.8333, 0.3493], ["H", 0.0, 0.3333, 0.3493], ["Si", 0.0016, 0.5002, 0.0005], ["Si", 0.1653, 0.837, 0.0009], ["Si", 0.0001, 0.0025, 0.0016], ["Si", 0.1721, 0.3342, 0.999], ["Si", 0.3365, 0.6733, 0.9984], ["Si", 0.3419, 0.1705, 0.9997], ["Si", 0.5022, 0.502, 0.9973], ["Si", 0.6718, 0.8394, 1.0], ["Si", 0.5044, 0.0034, 0.9991], ["Si", 0.6701, 0.3391, 0.9996], ["Si", 0.838, 0.6729, 0.0003], ["Si", 0.836, 0.1642, 0.0002], ["C", 0.1677, 0.6691, 0.0133], ["C", 0.3366, 0.0019, 0.0138], ["C", 0.1722, 0.1691, 0.0132], ["C", 0.3361, 0.5035, 0.0127], ["C", 0.5032, 0.8369, 0.0135], ["C", 0.5041, 0.3382, 0.0136], ["C", 0.6682, 0.669, 0.013], ["C", 0.8347, 0.0016, 0.0155], ["C", 0.6702, 0.1711, 0.0131], ["C", 0.8367, 0.5039, 0.0138], ["C", 0.0009, 0.8364, 0.0152], ["C", 0.0039, 0.3335, 0.0134], ["Si", 0.167, 0.667, 0.056], ["Si", 0.3341, 0.0005, 0.0561], ["Si", 0.168, 0.1676, 0.056], ["Si", 0.3341, 0.5007, 0.0555], ["Si", 0.5004, 0.8338, 0.0559], ["Si", 0.5007, 0.3344, 0.056], ["Si", 0.6664, 0.6668, 0.0557], ["Si", 0.8331, 0.0, 0.0569], ["Si", 0.667, 0.1673, 0.0558], ["Si", 0.8338, 0.5006, 0.0562], ["Si", 0.9998, 0.8336, 0.0568], ["Si", 0.001, 0.3333, 0.056], ["C", 0.1667, 0.5, 0.0702], ["C", 0.3333, 0.8333, 0.0702], ["C", 0.1667, 1.0, 0.0702], ["C", 0.3333, 0.3333, 0.0702], ["C", 0.5, 0.6667, 0.0702], ["C", 0.5, 0.1667, 0.0702], ["C", 0.6667, 0.5, 0.0702], ["C", 0.8333, 0.8333, 0.0702], ["C", 0.6667, 1.0, 0.0702], ["C", 0.8333, 0.3333, 0.0702], ["C", 0.0, 0.6667, 0.0702], ["C", 0.0, 0.1667, 0.0702], ["Si", 0.1667, 0.5, 0.1125], ["Si", 0.3333, 0.8333, 0.1125], ["Si", 0.1667, 1.0, 0.1125], ["Si", 0.3333, 0.3333, 0.1125], ["Si", 0.5, 0.6667, 0.1125], ["Si", 0.5, 0.1667, 0.1125], ["Si", 0.6667, 0.5, 0.1125], ["Si", 0.8333, 0.8333, 0.1125], ["Si", 0.6667, 1.0, 0.1125], ["Si", 0.8333, 0.3333, 0.1125], ["Si", 0.0, 0.6667, 0.1125], ["Si", 0.0, 0.1667, 0.1125], ["C", 0.1667, 0.6667, 0.1266], ["C", 0.3333, 0.0, 0.1266], ["C", 0.1667, 0.1667, 0.1266], ["C", 0.3333, 0.5, 0.1266], ["C", 0.5, 0.8333, 0.1266], ["C", 0.5, 0.3333, 0.1266], ["C", 0.6667, 0.6667, 0.1266], ["C", 0.8333, 0.0, 0.1266], ["C", 0.6667, 0.1667, 0.1266], ["C", 0.8333, 0.5, 0.1266], ["C", 0.0, 0.8333, 0.1266], ["C", 0.0, 0.3333, 0.1266], ["Si", 0.1667, 0.6667, 0.1688], ["Si", 0.3333, 0.0, 0.1688], ["Si", 0.1667, 0.1667, 0.1688], ["Si", 0.3333, 0.5, 0.1688], ["Si", 0.5, 0.8333, 0.1688], ["Si", 0.5, 0.3333, 0.1688], ["Si", 0.6667, 0.6667, 0.1688], ["Si", 0.8333, 0.0, 0.1688], ["Si", 0.6667, 0.1667, 0.1688], ["Si", 0.8333, 0.5, 0.1688], ["Si", 0.0, 0.8333, 0.1688], ["Si", 0.0, 0.3333, 0.1688], ["C", 1.0, 0.5, 0.1827], ["C", 0.1667, 0.8333, 0.1827], ["C", 0.0, 0.0, 0.1827], ["C", 0.1667, 0.3333, 0.1827], ["C", 0.3333, 0.6667, 0.1827], ["C", 0.3333, 0.1667, 0.1827], ["C", 0.5, 0.5, 0.1827], ["C", 0.6667, 0.8333, 0.1827], ["C", 0.5, 1.0, 0.1827], ["C", 0.6667, 0.3333, 0.1827], ["C", 0.8333, 0.6667, 0.1827], ["C", 0.8333, 0.1667, 0.1827], ["Si", 1.0, 0.5, 0.225], ["Si", 0.1667, 0.8333, 0.225], ["Si", 0.0, 0.0, 0.225], ["Si", 0.1667, 0.3333, 0.225], ["Si", 0.3333, 0.6667, 0.225], ["Si", 0.3333, 0.1667, 0.225], ["Si", 0.5, 0.5, 0.225], ["Si", 0.6667, 0.8333, 0.225], ["Si", 0.5, 1.0, 0.225], ["Si", 0.6667, 0.3333, 0.225], ["Si", 0.8333, 0.6667, 0.225], ["Si", 0.8333, 0.1667, 0.225], ["C", 0.1667, 0.6667, 0.2391], ["C", 0.3333, 0.0, 0.2391], ["C", 0.1667, 0.1667, 0.2391], ["C", 0.3333, 0.5, 0.2391], ["C", 0.5, 0.8333, 0.2391], ["C", 0.5, 0.3333, 0.2391], ["C", 0.6667, 0.6667, 0.2391], ["C", 0.8333, 0.0, 0.2391], ["C", 0.6667, 0.1667, 0.2391], ["C", 0.8333, 0.5, 0.2391], ["C", 0.0, 0.8333, 0.2391], ["C", 0.0, 0.3333, 0.2391], ["H", 0.1667, 0.6667, 0.263], ["H", 0.3333, 0.0, 0.263], ["H", 0.1667, 0.1667, 0.263], ["H", 0.3333, 0.5, 0.263], ["H", 0.5, 0.8333, 0.263], ["H", 0.5, 0.3333, 0.263], ["H", 0.6667, 0.6667, 0.263], ["H", 0.8333, 0.0, 0.263], ["H", 0.6667, 0.1667, 0.263], ["H", 0.8333, 0.5, 0.263], ["H", 0.0, 0.8333, 0.263], ["H", 0.0, 0.3333, 0.263], ["O", 0.9988, 0.4856, 0.9632], ["Zr", 0.0119, 0.5631, 0.802], ["Zr", 0.4575, 0.3945, 0.8589], ["O", 0.1803, 0.3354, 0.961], ["Zr", 0.5053, 0.9492, 0.8598], ["O", 0.8427, 0.7216, 0.7025], ["Zn", 0.2174, 0.7711, 0.8396], ["N", 0.4874, 0.5075, 0.7097], ["O", 0.2637, 0.9013, 0.7805], ["O", 0.1343, 0.3372, 0.772], ["N", 0.5479, 0.7991, 0.8326], ["O", 0.1563, 0.3849, 0.7075], ["O", 0.5214, 0.4167, 0.9034], ["Zn", 0.186, 0.1194, 0.739], ["Zr", 0.4033, 0.0934, 0.7992], ["O", 0.2946, 0.1799, 0.7738], ["O", 0.654, 0.3097, 0.6483], ["O", 0.1313, 0.8201, 0.9077], ["Zn", 0.5059, 0.6762, 0.9444], ["N", 0.9992, 0.0149, 0.7212], ["O", 0.9926, 0.5295, 0.8487], ["Zr", 0.2689, 0.7857, 0.7462], ["N", 0.2891, 0.1481, 0.6994], ["Zn", 0.417, 0.6742, 0.8022], ["N", 0.0857, 0.5934, 0.7566], ["N", 0.4883, 0.4917, 0.6513], ["O", 0.3323, 0.9789, 0.8392], ["O", 0.801, 0.6309, 0.6487], ["O", 0.6165, 0.2909, 0.707], ["Zr", 0.6603, 0.7613, 0.8659], ["O", 0.2866, 0.2329, 0.8796], ["O", 0.062, 0.8004, 0.8552], ["Zr", 0.998, 0.8808, 0.933], ["O", 0.0361, 0.3009, 0.8582], ["N", 0.4412, 0.0573, 0.8948], ["O", 0.7129, 0.9944, 0.8727], ["O", 0.1618, 0.8502, 0.6516], ["Zr", 0.6932, 0.6182, 0.7921], ["O", 0.8545, 0.0966, 0.8153], ["Zn", 0.5734, 0.414, 0.7316], ["O", 0.0832, 0.5413, 0.9026], ["N", 0.7517, 0.81, 0.7727], ["Zn", 0.7217, 0.8911, 0.8082], ["O", 0.832, 0.7038, 0.9053], ["O", 0.3634, 0.1767, 0.9629], ["O", 0.6349, 0.8111, 0.6489], ["O", 0.4255, 0.7494, 0.7604], ["O", 0.8351, 0.1527, 0.9639], ["O", 0.6329, 0.8246, 0.7043], ["Zr", 0.331, 0.9862, 0.9372], ["O", 0.1063, 0.065, 0.8395], ["Zr", 0.4663, 0.147, 0.6789], ["Zr", 0.3232, 0.3508, 0.6813], ["Zr", 0.939, 0.0917, 0.8582], ["N", 0.3341, 0.6789, 0.9598], ["Zr", 0.2197, 0.0154, 0.8755], ["O", 0.6402, 0.5795, 0.8417], ["O", 0.7387, 0.523, 0.7563], ["O", 0.4732, 0.989, 0.7063], ["O", 0.4971, 0.9973, 0.6484], ["O", 0.8473, 0.6827, 0.9632], ["O", 0.154, 0.8483, 0.9644], ["O", 0.3235, 0.672, 0.6485], ["Zn", 0.6435, 0.1488, 0.7298], ["O", 0.1208, 0.8137, 0.7184], ["O", 0.6782, 0.8511, 0.9632], ["N", 0.1961, 0.0679, 0.921], ["Zr", 0.3166, 0.2963, 0.9269], ["Zn", 0.8153, 0.4587, 0.6713], ["Zr", 0.4758, 0.8346, 0.6796], ["Zn", 0.6233, 0.2327, 0.8994], ["Zr", 0.7492, 0.9972, 0.9254], ["O", 0.7776, 0.4361, 0.9039], ["O", 0.5592, 0.1463, 0.7687], ["Zr", 0.1781, 0.5102, 0.9389], ["O", 0.299, 0.6955, 0.7031], ["N", 0.505, 0.4975, 0.9583], ["Zn", 0.8315, 0.3193, 0.9441], ["O", 0.9854, 0.9978, 0.9657], ["O", 0.9927, 0.494, 0.646], ["Zr", 0.0099, 0.3623, 0.7433], ["O", 0.9183, 0.9987, 0.9044], ["O", 0.3477, 0.188, 0.6466], ["N", 0.8112, 0.1446, 0.7454], ["O", 0.5019, 0.0079, 0.9624], ["Zr", 0.9652, 0.627, 0.8862], ["O", 0.3235, 0.452, 0.8399], ["O", 0.3298, 0.7427, 0.8703], ["Zr", 0.1833, 0.5066, 0.865], ["Zr", 0.0765, 0.9387, 0.6878], ["Zr", 0.1389, 0.5242, 0.6798], ["Zr", 0.7421, 0.1655, 0.792], ["Zr", 0.8004, 0.9426, 0.736], ["O", 0.2156, 0.6148, 0.8161], ["Zr", 0.294, 0.3447, 0.7972], ["O", 0.2691, 0.4501, 0.9048], ["O", 0.6844, 0.3595, 0.9625], ["O", 0.4358, 0.2794, 0.8227], ["Zr", 0.6911, 0.5251, 0.9343], ["O", 0.9982, 0.9933, 0.6506], ["O", 0.7633, 0.1816, 0.9123], ["Zn", 0.0021, 0.8717, 0.8211], ["O", 0.5951, 0.7837, 0.9081], ["O", 0.8791, 0.3688, 0.7855], ["N", 0.9458, 0.4777, 0.7043], ["O", 0.1705, 0.3602, 0.6499], ["Zn", 0.4633, 0.6104, 0.7425], ["N", 0.4678, 0.5206, 0.7817], ["O", 0.8401, 0.8659, 0.8428], ["Zr", 0.9308, 0.6271, 0.7301], ["O", 0.5906, 0.1048, 0.8247], ["O", 0.9242, 0.6905, 0.7991], ["Zr", 0.6512, 0.655, 0.6787]]}, "structure_after_r2scan": {"lattice_angstrom": [[9.228, 5.328, 0.0], [-9.228, 5.328, 0.0], [0.0, 0.0, 44.756]], "sites_fractional": [["Si", 0.9963, 0.5015, 0.6109], ["Si", 0.1634, 0.8345, 0.6149], ["Si", 0.0013, 0.9981, 0.6149], ["Si", 0.1673, 0.3365, 0.6132], ["Si", 0.3285, 0.6651, 0.6117], ["Si", 0.3348, 0.1694, 0.6114], ["Si", 0.4948, 0.4961, 0.6135], ["Si", 0.6574, 0.8258, 0.6126], ["Si", 0.4956, 0.996, 0.6116], ["Si", 0.6628, 0.3316, 0.6125], ["Si", 0.8267, 0.662, 0.6128], ["Si", 0.8313, 0.1652, 0.6048], ["C", 0.1637, 0.668, 0.5984], ["C", 0.3311, 0.9994, 0.5986], ["C", 0.1645, 0.1673, 0.5994], ["C", 0.3306, 0.4998, 0.598], ["C", 0.4963, 0.8318, 0.5978], ["C", 0.5, 0.3336, 0.5975], ["C", 0.6624, 0.6644, 0.5982], ["C", 0.8307, 0.9963, 0.6003], ["C", 0.6635, 0.1643, 0.5981], ["C", 0.8289, 0.4972, 0.598], ["C", 0.9962, 0.8311, 0.5994], ["C", 0.9988, 0.333, 0.5982], ["Si", 0.1661, 0.6678, 0.5563], ["Si", 0.3322, 0.9991, 0.5564], ["Si", 0.1666, 0.1668, 0.5568], ["Si", 0.3334, 0.4998, 0.5563], ["Si", 0.4987, 0.8322, 0.5559], ["Si", 0.5005, 0.3343, 0.556], ["Si", 0.6654, 0.6657, 0.5564], ["Si", 0.8331, 0.9985, 0.5559], ["Si", 0.6655, 0.1665, 0.5552], ["Si", 0.8322, 0.5001, 0.5561], ["Si", 0.9998, 0.8329, 0.557], ["Si", 0.0007, 0.3338, 0.5553], ["C", 0.1667, 0.5, 0.5421], ["C", 0.3333, 0.8333, 0.5421], ["C", 0.1667, 1.0, 0.5421], ["C", 0.3333, 0.3333, 0.5421], ["C", 0.5, 0.6667, 0.5421], ["C", 0.5, 0.1667, 0.5421], ["C", 0.6667, 0.5, 0.5421], ["C", 0.8333, 0.8333, 0.5421], ["C", 0.6667, 1.0, 0.5421], ["C", 0.8333, 0.3333, 0.5421], ["C", 0.0, 0.6667, 0.5421], ["C", 0.0, 0.1667, 0.5421], ["Si", 0.1667, 0.5, 0.4998], ["Si", 0.3333, 0.8333, 0.4998], ["Si", 0.1667, 1.0, 0.4998], ["Si", 0.3333, 0.3333, 0.4998], ["Si", 0.5, 0.6667, 0.4998], ["Si", 0.5, 0.1667, 0.4998], ["Si", 0.6667, 0.5, 0.4998], ["Si", 0.8333, 0.8333, 0.4998], ["Si", 0.6667, 1.0, 0.4998], ["Si", 0.8333, 0.3333, 0.4998], ["Si", 0.0, 0.6667, 0.4998], ["Si", 0.0, 0.1667, 0.4998], ["C", 0.1667, 0.6667, 0.4857], ["C", 0.3333, 0.0, 0.4857], ["C", 0.1667, 0.1667, 0.4857], ["C", 0.3333, 0.5, 0.4857], ["C", 0.5, 0.8333, 0.4857], ["C", 0.5, 0.3333, 0.4857], ["C", 0.6667, 0.6667, 0.4857], ["C", 0.8333, 0.0, 0.4857], ["C", 0.6667, 0.1667, 0.4857], ["C", 0.8333, 0.5, 0.4857], ["C", 0.0, 0.8333, 0.4857], ["C", 0.0, 0.3333, 0.4857], ["Si", 0.1667, 0.6667, 0.4435], ["Si", 0.3333, 0.0, 0.4435], ["Si", 0.1667, 0.1667, 0.4435], ["Si", 0.3333, 0.5, 0.4435], ["Si", 0.5, 0.8333, 0.4435], ["Si", 0.5, 0.3333, 0.4435], ["Si", 0.6667, 0.6667, 0.4435], ["Si", 0.8333, 0.0, 0.4435], ["Si", 0.6667, 0.1667, 0.4435], ["Si", 0.8333, 0.5, 0.4435], ["Si", 0.0, 0.8333, 0.4435], ["Si", 0.0, 0.3333, 0.4435], ["C", 1.0, 0.5, 0.4296], ["C", 0.1667, 0.8333, 0.4296], ["C", 0.0, 0.0, 0.4296], ["C", 0.1667, 0.3333, 0.4296], ["C", 0.3333, 0.6667, 0.4296], ["C", 0.3333, 0.1667, 0.4296], ["C", 0.5, 0.5, 0.4296], ["C", 0.6667, 0.8333, 0.4296], ["C", 0.5, 1.0, 0.4296], ["C", 0.6667, 0.3333, 0.4296], ["C", 0.8333, 0.6667, 0.4296], ["C", 0.8333, 0.1667, 0.4296], ["Si", 1.0, 0.5, 0.3873], ["Si", 0.1667, 0.8333, 0.3873], ["Si", 0.0, 0.0, 0.3873], ["Si", 0.1667, 0.3333, 0.3873], ["Si", 0.3333, 0.6667, 0.3873], ["Si", 0.3333, 0.1667, 0.3873], ["Si", 0.5, 0.5, 0.3873], ["Si", 0.6667, 0.8333, 0.3873], ["Si", 0.5, 1.0, 0.3873], ["Si", 0.6667, 0.3333, 0.3873], ["Si", 0.8333, 0.6667, 0.3873], ["Si", 0.8333, 0.1667, 0.3873], ["C", 0.1667, 0.6667, 0.3732], ["C", 0.3333, 0.0, 0.3732], ["C", 0.1667, 0.1667, 0.3732], ["C", 0.3333, 0.5, 0.3732], ["C", 0.5, 0.8333, 0.3732], ["C", 0.5, 0.3333, 0.3732], ["C", 0.6667, 0.6667, 0.3732], ["C", 0.8333, 0.0, 0.3732], ["C", 0.6667, 0.1667, 0.3732], ["C", 0.8333, 0.5, 0.3732], ["C", 0.0, 0.8333, 0.3732], ["C", 0.0, 0.3333, 0.3732], ["H", 0.1667, 0.6667, 0.3493], ["H", 0.3333, 0.0, 0.3493], ["H", 0.1667, 0.1667, 0.3493], ["H", 0.3333, 0.5, 0.3493], ["H", 0.5, 0.8333, 0.3493], ["H", 0.5, 0.3333, 0.3493], ["H", 0.6667, 0.6667, 0.3493], ["H", 0.8333, 0.0, 0.3493], ["H", 0.6667, 0.1667, 0.3493], ["H", 0.8333, 0.5, 0.3493], ["H", 0.0, 0.8333, 0.3493], ["H", 0.0, 0.3333, 0.3493], ["Si", 0.0017, 0.4988, 0.0007], ["Si", 0.1652, 0.8358, 0.0013], ["Si", 0.9993, 0.0006, 0.0015], ["Si", 0.1717, 0.3324, 0.9993], ["Si", 0.3364, 0.6714, 0.9989], ["Si", 0.3414, 0.1684, 0.9999], ["Si", 0.5026, 0.4999, 0.9977], ["Si", 0.6711, 0.8382, 0.0005], ["Si", 0.5037, 0.0019, 0.9997], ["Si", 0.6703, 0.3373, 0.0], ["Si", 0.8377, 0.6713, 0.0007], ["Si", 0.8358, 0.1632, 0.0005], ["C", 0.1675, 0.668, 0.0135], ["C", 0.3361, 0.0005, 0.0142], ["C", 0.1715, 0.1672, 0.0132], ["C", 0.3362, 0.5018, 0.0129], ["C", 0.5028, 0.8357, 0.014], ["C", 0.5039, 0.336, 0.0138], ["C", 0.6681, 0.6679, 0.0132], ["C", 0.8349, 0.0006, 0.0156], ["C", 0.6701, 0.1696, 0.0134], ["C", 0.8369, 0.5027, 0.014], ["C", 0.0009, 0.8353, 0.0154], ["C", 0.0037, 0.3323, 0.0136], ["Si", 0.1669, 0.6667, 0.056], ["Si", 0.3339, 0.0002, 0.0562], ["Si", 0.1678, 0.167, 0.0559], ["Si", 0.3341, 0.5004, 0.0555], ["Si", 0.5002, 0.8335, 0.056], ["Si", 0.5007, 0.3341, 0.056], ["Si", 0.6663, 0.6666, 0.0557], ["Si", 0.8331, 0.9998, 0.0568], ["Si", 0.667, 0.1671, 0.0559], ["Si", 0.8339, 0.5004, 0.0562], ["Si", 0.9997, 0.8334, 0.0568], ["Si", 0.0009, 0.3329, 0.056], ["C", 0.1667, 0.5, 0.0702], ["C", 0.3333, 0.8333, 0.0702], ["C", 0.1667, 1.0, 0.0702], ["C", 0.3333, 0.3333, 0.0702], ["C", 0.5, 0.6667, 0.0702], ["C", 0.5, 0.1667, 0.0702], ["C", 0.6667, 0.5, 0.0702], ["C", 0.8333, 0.8333, 0.0702], ["C", 0.6667, 1.0, 0.0702], ["C", 0.8333, 0.3333, 0.0702], ["C", 0.0, 0.6667, 0.0702], ["C", 0.0, 0.1667, 0.0702], ["Si", 0.1667, 0.5, 0.1125], ["Si", 0.3333, 0.8333, 0.1125], ["Si", 0.1667, 1.0, 0.1125], ["Si", 0.3333, 0.3333, 0.1125], ["Si", 0.5, 0.6667, 0.1125], ["Si", 0.5, 0.1667, 0.1125], ["Si", 0.6667, 0.5, 0.1125], ["Si", 0.8333, 0.8333, 0.1125], ["Si", 0.6667, 1.0, 0.1125], ["Si", 0.8333, 0.3333, 0.1125], ["Si", 0.0, 0.6667, 0.1125], ["Si", 0.0, 0.1667, 0.1125], ["C", 0.1667, 0.6667, 0.1266], ["C", 0.3333, 0.0, 0.1266], ["C", 0.1667, 0.1667, 0.1266], ["C", 0.3333, 0.5, 0.1266], ["C", 0.5, 0.8333, 0.1266], ["C", 0.5, 0.3333, 0.1266], ["C", 0.6667, 0.6667, 0.1266], ["C", 0.8333, 0.0, 0.1266], ["C", 0.6667, 0.1667, 0.1266], ["C", 0.8333, 0.5, 0.1266], ["C", 0.0, 0.8333, 0.1266], ["C", 0.0, 0.3333, 0.1266], ["Si", 0.1667, 0.6667, 0.1688], ["Si", 0.3333, 0.0, 0.1688], ["Si", 0.1667, 0.1667, 0.1688], ["Si", 0.3333, 0.5, 0.1688], ["Si", 0.5, 0.8333, 0.1688], ["Si", 0.5, 0.3333, 0.1688], ["Si", 0.6667, 0.6667, 0.1688], ["Si", 0.8333, 0.0, 0.1688], ["Si", 0.6667, 0.1667, 0.1688], ["Si", 0.8333, 0.5, 0.1688], ["Si", 0.0, 0.8333, 0.1688], ["Si", 0.0, 0.3333, 0.1688], ["C", 1.0, 0.5, 0.1827], ["C", 0.1667, 0.8333, 0.1827], ["C", 0.0, 0.0, 0.1827], ["C", 0.1667, 0.3333, 0.1827], ["C", 0.3333, 0.6667, 0.1827], ["C", 0.3333, 0.1667, 0.1827], ["C", 0.5, 0.5, 0.1827], ["C", 0.6667, 0.8333, 0.1827], ["C", 0.5, 1.0, 0.1827], ["C", 0.6667, 0.3333, 0.1827], ["C", 0.8333, 0.6667, 0.1827], ["C", 0.8333, 0.1667, 0.1827], ["Si", 1.0, 0.5, 0.225], ["Si", 0.1667, 0.8333, 0.225], ["Si", 0.0, 0.0, 0.225], ["Si", 0.1667, 0.3333, 0.225], ["Si", 0.3333, 0.6667, 0.225], ["Si", 0.3333, 0.1667, 0.225], ["Si", 0.5, 0.5, 0.225], ["Si", 0.6667, 0.8333, 0.225], ["Si", 0.5, 1.0, 0.225], ["Si", 0.6667, 0.3333, 0.225], ["Si", 0.8333, 0.6667, 0.225], ["Si", 0.8333, 0.1667, 0.225], ["C", 0.1667, 0.6667, 0.2391], ["C", 0.3333, 0.0, 0.2391], ["C", 0.1667, 0.1667, 0.2391], ["C", 0.3333, 0.5, 0.2391], ["C", 0.5, 0.8333, 0.2391], ["C", 0.5, 0.3333, 0.2391], ["C", 0.6667, 0.6667, 0.2391], ["C", 0.8333, 0.0, 0.2391], ["C", 0.6667, 0.1667, 0.2391], ["C", 0.8333, 0.5, 0.2391], ["C", 0.0, 0.8333, 0.2391], ["C", 0.0, 0.3333, 0.2391], ["H", 0.1667, 0.6667, 0.263], ["H", 0.3333, 0.0, 0.263], ["H", 0.1667, 0.1667, 0.263], ["H", 0.3333, 0.5, 0.263], ["H", 0.5, 0.8333, 0.263], ["H", 0.5, 0.3333, 0.263], ["H", 0.6667, 0.6667, 0.263], ["H", 0.8333, 0.0, 0.263], ["H", 0.6667, 0.1667, 0.263], ["H", 0.8333, 0.5, 0.263], ["H", 0.0, 0.8333, 0.263], ["H", 0.0, 0.3333, 0.263], ["O", 0.0015, 0.4835, 0.9635], ["Zr", 0.0161, 0.555, 0.8027], ["Zr", 0.4605, 0.3852, 0.8592], ["O", 0.181, 0.333, 0.9615], ["Zr", 0.511, 0.9472, 0.8594], ["O", 0.7923, 0.6339, 0.7048], ["Zn", 0.225, 0.7652, 0.8398], ["N", 0.479, 0.4893, 0.7102], ["O", 0.2748, 0.8999, 0.7781], ["O", 0.1449, 0.3307, 0.7707], ["N", 0.5523, 0.7975, 0.8321], ["O", 0.159, 0.3747, 0.7069], ["O", 0.5249, 0.407, 0.904], ["Zn", 0.1794, 0.0971, 0.7403], ["Zr", 0.4101, 0.089, 0.7985], ["O", 0.2905, 0.1675, 0.7749], ["O", 0.6574, 0.3118, 0.649], ["O", 0.1366, 0.8163, 0.9086], ["Zn", 0.5054, 0.6713, 0.9447], ["N", 0.9932, 0.9803, 0.7207], ["O", 0.9936, 0.5206, 0.8489], ["Zr", 0.2758, 0.779, 0.7451], ["N", 0.2928, 0.1384, 0.7007], ["Zn", 0.422, 0.6689, 0.8022], ["N", 0.0935, 0.5875, 0.7576], ["N", 0.4828, 0.4861, 0.6513], ["O", 0.3378, 0.9712, 0.838], ["O", 0.805, 0.6392, 0.6488], ["O", 0.624, 0.2845, 0.7073], ["Zr", 0.6591, 0.7545, 0.8659], ["O", 0.2904, 0.2276, 0.8802], ["O", 0.0719, 0.7952, 0.8559], ["Zr", 0.0013, 0.8775, 0.9331], ["O", 0.0414, 0.2933, 0.8616], ["N", 0.4437, 0.052, 0.8946], ["O", 0.715, 0.986, 0.8733], ["O", 0.1665, 0.8474, 0.6511], ["Zr", 0.6979, 0.6106, 0.7932], ["O", 0.8615, 0.0919, 0.8166], ["Zn", 0.5971, 0.4256, 0.7304], ["O", 0.0881, 0.5385, 0.9025], ["N", 0.7599, 0.803, 0.7732], ["Zn", 0.7304, 0.887, 0.8087], ["O", 0.839, 0.6992, 0.9059], ["O", 0.3624, 0.1719, 0.9633], ["O", 0.6366, 0.8108, 0.649], ["O", 0.4295, 0.7414, 0.7599], ["O", 0.8357, 0.1519, 0.9642], ["O", 0.6309, 0.8094, 0.7047], ["Zr", 0.3316, 0.9792, 0.9373], ["O", 0.1095, 0.0576, 0.8409], ["Zr", 0.4772, 0.146, 0.6791], ["Zr", 0.3203, 0.3407, 0.6818], ["Zr", 0.9427, 0.0846, 0.8594], ["N", 0.3339, 0.6749, 0.9604], ["Zr", 0.2265, 0.0107, 0.8758], ["O", 0.6427, 0.5723, 0.8426], ["O", 0.7449, 0.5068, 0.7602], ["O", 0.477, 0.9827, 0.7063], ["O", 0.5017, 0.9971, 0.6486], ["O", 0.8463, 0.6792, 0.9637], ["O", 0.1545, 0.8465, 0.9649], ["O", 0.3241, 0.671, 0.6483], ["Zn", 0.651, 0.1429, 0.7304], ["O", 0.1173, 0.7986, 0.7163], ["O", 0.6747, 0.8487, 0.9639], ["N", 0.1992, 0.0633, 0.9211], ["Zr", 0.3197, 0.2933, 0.9273], ["Zn", 0.8175, 0.4591, 0.6742], ["Zr", 0.4785, 0.8288, 0.6793], ["Zn", 0.6266, 0.2298, 0.899], ["Zr", 0.7528, 0.9931, 0.9263], ["O", 0.7837, 0.4319, 0.9053], ["O", 0.5697, 0.1449, 0.769], ["Zr", 0.1801, 0.5078, 0.9391], ["O", 0.3041, 0.6854, 0.7028], ["N", 0.507, 0.4936, 0.9588], ["Zn", 0.8323, 0.3176, 0.9435], ["O", 0.9825, 0.9922, 0.9656], ["O", 0.9924, 0.495, 0.6469], ["Zr", 0.0142, 0.3539, 0.7434], ["O", 0.9218, 0.996, 0.9052], ["O", 0.3472, 0.1815, 0.6476], ["N", 0.8177, 0.1338, 0.7461], ["O", 0.4994, 0.0045, 0.9632], ["Zr", 0.97, 0.6228, 0.8863], ["O", 0.3265, 0.4439, 0.8405], ["O", 0.3374, 0.7397, 0.8709], ["Zr", 0.1868, 0.5002, 0.8652], ["Zr", 0.1037, 0.9484, 0.686], ["Zr", 0.14, 0.5154, 0.6797], ["Zr", 0.7483, 0.1582, 0.7927], ["Zr", 0.7995, 0.9306, 0.7362], ["O", 0.2192, 0.6063, 0.8171], ["Zr", 0.2985, 0.3382, 0.7977], ["O", 0.2753, 0.4484, 0.9057], ["O", 0.6855, 0.3573, 0.9629], ["O", 0.4392, 0.2711, 0.8229], ["Zr", 0.6934, 0.5218, 0.9348], ["O", 0.0057, 0.997, 0.651], ["O", 0.7615, 0.1737, 0.9127], ["Zn", 0.0065, 0.8648, 0.8223], ["O", 0.6032, 0.7759, 0.9086], ["O", 0.8944, 0.3583, 0.7863], ["N", 0.9525, 0.4639, 0.7061], ["O", 0.168, 0.3557, 0.6498], ["Zn", 0.4561, 0.5913, 0.7432], ["N", 0.4733, 0.5172, 0.7831], ["O", 0.843, 0.8572, 0.844], ["Zr", 0.9376, 0.6164, 0.7318], ["O", 0.5999, 0.1073, 0.8254], ["O", 0.9303, 0.6846, 0.8006], ["Zr", 0.6445, 0.6425, 0.6782]]}, "definitions": "The barrier for holes is the channel's valence edge less the insulator's, and that for electrons is the insulator's conduction edge less the channel's. By our own rule, the glass's valence edge passes over one filled level for every 20 anions, which in oxides usually puts it 0.2 to 0.7 eV under the highest, and with nitrogen can put it further. Its conduction edge passes over up to as many empty levels that are spread over fewer than ten atoms.", "run_times": ["r²SCAN and HSE06 on the channel's crystal (8 atoms): 8 s on 16 vCPUs (Intel Xeon).", "melt, quench and vibrations of the glass with PET-MAD, 6 runs (109 atoms): 2,217 to 3,262 s each on 4 vCPUs (AMD EPYC).", "r²SCAN relaxation of the glass in the DFT code, 6 runs (109 atoms): 235 to 1,387 s each on 16 vCPUs (AMD EPYC, Intel Xeon).", "levels of the glass in the DFT code, once with HSE06 and twice with dielectric-dependent PBE0, 6 runs (109 atoms): 264 to 502 s each on 16 vCPUs (AMD EPYC, Intel Xeon).", "melt and quench of the insulator on the channel with PET-MAD, 10 runs (281 atoms): 1,092 to 2,116 s each on 16 vCPUs (AMD EPYC, Intel Xeon).", "r²SCAN relaxation of the stack in the DFT code, 10 runs (377 atoms): 192 to 466 s each on 16 vCPUs (AMD EPYC, Intel Xeon)."]}